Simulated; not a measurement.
{"formula": "ZrTi5Zn4", "space_group": "P4/mmm", "property": "plasma frequency and Fermi velocity", "method": {"name": "r²SCAN", "program": "The DFT code and BoltzTraP2 26.3.1", "known_error": "In our tests on 28 metals, its plasma frequencies missed the measured ones by 13% in the median and were mostly too high, most of all in the magnets Fe and FeSn, at 1.7 and 2.6 times the measured."}, "notes": ["BoltzTraP2 interpolated the bands from 828 irreducible k-points. The sums over the Fermi surface are at 300 K, without spin–orbit coupling. The plasma frequency is Drude's, unscreened. All electrons are taken to have one mean free path λ, which isn't calculated. Correlations that make electrons heavier are left out."], "structure": {"cell": {"a": 3.112, "c": 16.809}, "sites": [["Zr", "1a", 0, 0, 0], ["Ti", "1d", 0.5, 0.5, 0.5], ["Ti", "2h", 0.5, 0.5, 0.1232], ["Ti", "2h", 0.5, 0.5, 0.3132], ["Zn", "2g", 0, 0, 0.2188], ["Zn", "2g", 0, 0, 0.4069]], "relaxed_in": "r²SCAN", "starting_structure": "a calculated one from the Alexandria database"}, "values": {"plasma_frequency_eV": 2.39, "rms_fermi_velocity_1e5_m_per_s": 2.62, "resistivity_times_mean_free_path_1e-16_ohm_m2": 24.9, "lowest_plasma_frequency_eV": 1.0, "highest_plasma_frequency_eV": 2.84, "resistivity_times_mean_free_path_along_best_axis_1e-16_ohm_m2": 18.1, "resistivity_times_mean_free_path_along_worst_axis_1e-16_ohm_m2": 96.4}, "ground_state": {"method": "r²SCAN", "program": "dft", "energy_above_hull_meV_per_atom": 61, "magnetic_order": "none"}, "notes_on_the_results": {"notes": ["The plasma frequency is 2.84 eV in the ab plane and 1.00 along c, with a root mean square of 2.39. On their own k-mesh, these sums have 0.52 states per eV and atom at the Fermi level.", "The resistivity times λ is 18.1 × 10⁻¹⁶ Ω m² in the ab plane and 96.4 along c, with a harmonic mean of 24.9."]}, "run_times": {"this_property": ["r²SCAN single point with band energies (10 atoms, 324 k-points, bands at 63 k-points): 13 s on 4 vCPUs (AMD EPYC).", "r²SCAN single point with band energies, 6 runs (10 atoms, 324 k-points): from 6 s (bands at 330 k-points) to 20 s (bands at 828 k-points) on 16 vCPUs (AMD EPYC), summing to 75 s.", "BoltzTraP2, band interpolation and Boltzmann transport, 4 runs (10 atoms): from 5 s (9 bands, 63 irreducible k-points) to 13 s (10 bands, 828 irreducible k-points) on 4 vCPUs (AMD EPYC), summing to 30 s.", "Together these used 23 vCPU-minutes."]}}